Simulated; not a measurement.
{"formula": "C2H5K2NO5S2", "space_group": "P2_1/c", "property": "band gap", "method": {"name": "HSE06, without phonons or spin–orbit coupling, but for the values that name the coupling", "program": "dft", "known_error": "In our tests on crystals other than halides to which it gave 4 to 6 eV, HSE06 missed 14 measured band gaps by 0.4 eV on average, nearly always too narrow, and 28 edges of absorption by as much, either way."}, "notes": ["Coordinates of k are in the reciprocal axes of the conventional cell."], "caution": "The crystal's structure or ground state is in some doubt; see the notes after the results.", "values": {"band_gap_eV": 5.59, "gap_type": "indirect", "valence_top_at": "zone-boundary point k = (0.5, 0, 0)", "conduction_bottom_at": "Γ", "least_direct_gap_eV": 5.64, "least_direct_gap_at": "Γ", "band_gap_with_spin_orbit_eV": 5.59}, "structure": {"cell": {"a": 5.63, "b": 19.785, "c": 7.506, "beta": 95.86}, "sites": [["K", "4e", 0.0884, 0.0537, 0.2462], ["K", "4e", 0.1239, 0.2379, 0.4958], ["C", "4e", 0.235, 0.1062, 0.8446], ["C", "4e", 0.4961, 0.0864, 0.8746], ["O", "4e", 0.0865, 0.0641, 0.8931], ["O", "4e", 0.1839, 0.1622, 0.7736], ["O", "4e", 0.1832, 0.6712, 0.279], ["O", "4e", 0.381, 0.1711, 0.2118], ["O", "4e", 0.3755, 0.7117, 0.0239], ["N", "4e", 0.346, 0.6429, 0.666], ["H", "4e", 0.1716, 0.6252, 0.6537], ["H", "4e", 0.3606, 0.6828, 0.58], ["H", "4e", 0.3854, 0.6603, 0.7951], ["H", "4e", 0.4571, 0.5707, 0.487], ["H", "4e", 0.4751, 0.5445, 0.7154], ["S", "4e", 0.3838, 0.5682, 0.0713], ["S", "4e", 0.3907, 0.6627, 0.1749]], "relaxed_in": "r²SCAN+rVV10", "starting_structure": "a measured one from the Crystallography Open Database"}, "ground_state": {"method": "r²SCAN+rVV10", "program": "dft", "energy_above_hull_meV_per_atom": 79, "band_gap_eV": 4.65, "magnetic_order": "none"}, "notes_on_the_results": {"notes": ["Spin–orbit coupling doesn't change the gap in r²SCAN on this structure, and so is taken not to change HSE06's.", "The remaining notes are on the crystal's structure and ground state.", "Its volume ends 6% smaller than in the measured structure from which it began."]}, "run_times": {"this_property": ["HSE06 single point with band energies (68 atoms, 10 k-points, bands at 6 k-points): 43 s on 32 vCPUs (AMD EPYC).", "r²SCAN single point, 2 runs (68 atoms): 12 s (12 k-points) and 21 s (48 k-points) on 16 vCPUs (AMD EPYC).", "r²SCAN single point with band energies, 2 runs (68 atoms, 12 k-points): 13 s (bands at 20 k-points) and 22 s (bands at 44 k-points) on 16 vCPUs (AMD EPYC).", "r²SCAN+SOC single point with band energies (68 atoms, 12 k-points, with a search for the band edges over many further k-points): 42 s on 16 vCPUs (AMD EPYC).", "Together these used 52 vCPU-minutes.", "Of these, the runs added for a study of the band edges with spin–orbit coupling (methods run: r²SCAN, r²SCAN+SOC) used 29 vCPU-minutes.", "A calculation may also rest on runs that weren't added for it."]}}